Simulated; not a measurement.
{"formula": "LaGdO2", "space_group": "R-3m", "property": "band gap", "method": {"name": "HSE06, without phonons or spin–orbit coupling", "program": "dft", "known_error": "In our tests HSE06 left no gap in two magnets that are measured to have one of about 1 eV or more."}, "notes": ["The calculation keeps the crystal's symmetry, so it could miss a gap that needs orbitals or charges to order, or atoms to pair.", "The remaining notes are on the crystal's structure and ground state.", "Without a U, r²SCAN can turn an insulating oxide or halide with moments into a metal.", "r²SCAN can choose the wrong magnetic order in a metal."], "structure": {"cell": {"a": 3.508, "c": 17.949}, "sites": [["La", "3a", 0, 0, 0], ["Gd", "3b", 0, 0, 0.5], ["O", "6c", 0, 0, 0.2347]], "relaxed_in": "r²SCAN", "starting_structure": "a calculated one from the Alexandria database"}, "values": {"band_gap_eV": 0.0}, "ground_state": {"method": "r²SCAN", "program": "dft", "energy_above_hull_meV_per_atom": 32, "band_gap_eV": 0.0, "magnetic_order": "antiferromagnetic"}, "run_times": {"this_property": ["HSE06 single point with band energies, 2 runs (8 atoms, 128 k-points, bands at 10 k-points, spin-polarised): 6.3 to 6.4 min each on 16 vCPUs (AMD EPYC).", "PBEsol+U single point, 2 runs (8 atoms, 16 k-points, spin-polarised): 4 to 5 s each on 4 vCPUs (AMD EPYC).", "PBEsol+U search for the lowest filling of the orbitals (8 atoms, 16 k-points, spin-polarised, light settings): 3 s on 4 vCPUs (AMD EPYC).", "Together these used 3.4 vCPU-hours."]}}